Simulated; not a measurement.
{"material": "amorphous SiO₂/largely crystalline HfO₂ with an oxide layer of Bi, at 3.6×10¹⁴ cations/cm²", "family": "thinner and thicker dipole layers between amorphous silica and largely crystalline hafnia", "design": {"dopant": "Bi", "codopant": null, "share": 50, "cations": 4}, "added_cations_1e14_per_cm2": {"Bi": 3.63}, "method": "Learned potentials made this structure. NEP89 quenched the two films, and PET-MAD relaxed them, and then, with every mass set to 25 u, melted the middle of the stack at 5000 K, held it at 3200 K for 4.5 ps, cooled it to 1400 K in 9 ps and then to 100 K, and relaxed it. r²SCAN at 500 eV (PAW, Γ point, dipole correction) then relaxed it for up to 12 steps, towards 0.12 eV/Å. Atoms tagged 0 stayed where the potentials put them, and those tagged 2 moved as one body. The undoped stacks' and crystalline oxides' values were calculated beforehand in the DFT code, with the same PAW files. A threshold shift is the vacuum step of a blank, which is the same stack with a layer of HfO₂, less this stack's. The blank's layer has as many cations as this one. What HSE06 adds to the blank is taken from a blank with eight. No cell was tested for whether bonds still join the silica to the hafnia.", "check_against_measurements": "At this dose the method failed its check. With La, Al and Y, mean shifts from the blank were 0.165 V off, where predicting no shift gives 0.166, though the three came out in the measured order. From the stack with no layer, which wasn't the check's zero, they were 0.05 V off. The measured values were interpolated or scaled from other doses, and the other elements and quantities are unchecked at this one. No measured shift was compared for Bi.", "limits": "There is no silicon channel, gate metal or fixed charge, and the layer was put at the interface by hand. The potentials have no explicit long-range electrostatics. PET-MAD's energies favour large dipoles more than r²SCAN's do, so it probably exaggerates differences between layers. The slab's free faces can set its gap. The melt's height is fixed by an assumed volume for each oxide, which the added thickness mostly repeats.", "note": "This is one small glass. Its step scatters from glass to glass by 0.6 to 1.2 V, depending on the layer, so only the mean of many is a prediction. A state's shares are as the DFT code divides it among the atoms, and another division would give other shares.", "zero_of_the_shifts": "The blank only adds HfO₂ to HfO₂, which should shift nothing, yet its vacuum step lies 0.21 ± 0.05 V from that of the stack with no layer, for an unknown cause. So the zero of these shifts is unsure by about that much, and those from the blank were mostly more negative than the measured ones.", "threshold_shift_of_all_cells_V": {"mean": -0.483, "standard_error": 0.069, "cells": 128, "mean_from_the_stack_with_no_layer": -0.269}, "r2SCAN": {"vacuum_step_hafnia_less_silica_eV": -0.901, "slab_gap_eV": 4.279, "highest_filled_state_shares": {"O": 0.92, "Si": 0.01, "Hf": 0.03, "Bi": 0.04}, "lowest_empty_state_shares": {"O": 0.38, "Si": 0.0, "Hf": 0.61, "Bi": 0.01}, "threshold_shift_V": 0.237, "largest_force_left_eV_per_angstrom": 0.116, "dopants": {"Bi": {"effective_coordination_number": 4.32, "oxygen_bond_angstrom": 2.229, "share_of_its_oxygens_on_Si": 0.47, "share_of_its_oxygens_on_Hf": 0.65}}, "Si_O_Si_bridges": 41, "oxygens_on_one_Si": 14, "O_O_bonds": 0}, "structure_from_the_learned_potentials": {"cell_angstrom": [10.5, 10.5, 28.0], "elements": "O Si Si O Si Si O O O O O O O O Si Si O Si O O Si O Si O O O O O O O O O Si Si Si Si O Si O O O O O O O O O Si Si Si O O Si O Si Si Si O O Si O Si O O O O O O O O Si O O O O Hf O Hf Hf O O Hf O O Hf O O O O O O O O O Hf O O O O Hf Hf O Hf Hf Hf O O Hf O Hf O O Hf Hf Hf O Hf O Hf Hf O Hf O O O O O O O O O O O O Hf O O Hf O O Hf Hf O O Bi O Bi Bi O O O Bi O O", "tags": "0011110101001001111010101000011110000011100111111000010001011110000010012121122121112112222211121212122112222122222112121111111221211112222112121111111111", "positions_angstrom": [[3.792, 8.636, 7.71], [7.759, 6.128, 5.977], [9.093, 0.963, 9.262], [5.217, 9.414, 12.443], [10.378, 8.78, 8.901], [1.949, 9.502, 11.162], [2.529, 9.743, 5.78], [4.151, 5.278, 9.919], [0.84, 8.974, 7.584], [9.679, 7.326, 9.057], [9.82, 1.981, 8.112], [0.315, 0.647, 6.092], [0.712, 8.988, 10.267], [5.934, 2.507, 5.686], [5.158, 8.145, 8.451], [5.16, 0.442, 13.113], [8.2, 3.11, 11.777], [3.138, 1.195, 9.184], [4.082, 0.305, 14.306], [5.305, 6.587, 8.068], [1.599, 4.742, 15.687], [7.894, 6.068, 7.588], [4.991, 5.307, 11.306], [7.062, 10.428, 5.64], [4.634, 1.456, 11.937], [6.581, 5.103, 5.528], [7.075, 1.338, 7.838], [5.059, 8.904, 5.403], [7.426, 7.683, 5.568], [5.217, 8.378, 10.037], [2.979, 8.258, 11.452], [7.434, 0.89, 9.997], [7.544, 4.012, 10.614], [0.003, 4.905, 6.115], [1.467, 10.311, 6.865], [2.9, 5.617, 5.91], [6.392, 8.9, 7.708], [5.436, 4.038, 5.994], [4.305, 4.091, 12.131], [4.828, 6.716, 12.127], [6.413, 3.153, 9.734], [0.161, 3.307, 5.962], [8.515, 2.015, 5.789], [6.582, 5.194, 11.167], [1.512, 9.953, 12.649], [9.896, 1.227, 10.622], [3.073, 2.536, 10.156], [7.319, 4.552, 15.65], [6.189, 1.673, 9.113], [7.073, 1.446, 6.22], [10.377, 5.223, 7.714], [4.625, 1.343, 8.418], [3.629, 8.592, 6.074], [8.688, 4.819, 9.738], [6.535, 8.962, 6.069], [9.963, 1.967, 6.492], [4.356, 5.309, 8.333], [2.297, 2.523, 12.752], [9.2, 5.596, 5.394], [3.535, 2.657, 11.756], [2.872, 10.499, 10.25], [4.59, 8.227, 11.526], [9.241, 9.928, 8.741], [1.372, 5.433, 5.442], [4.016, 4.548, 5.322], [2.956, 5.472, 7.535], [5.168, 4.098, 7.609], [2.117, 0.875, 7.939], [10.064, 1.532, 13.64], [3.246, 7.139, 5.502], [9.157, 5.873, 8.567], [6.485, 1.043, 13.761], [4.129, 7.56, 22.678], [8.464, 5.216, 16.573], [0.631, 10.374, 22.633], [4.455, 7.711, 17.474], [3.978, 6.107, 18.428], [0.631, 3.754, 21.143], [4.131, 9.006, 21.156], [2.307, 3.475, 16.588], [5.883, 5.169, 20.661], [2.244, 2.926, 18.5], [2.528, 8.599, 17.197], [3.32, 1.278, 17.854], [4.13, 3.753, 21.145], [9.766, 9.469, 17.081], [7.76, 3.078, 15.21], [5.883, 10.419, 20.671], [0.63, 5.119, 22.618], [7.628, 10.373, 22.632], [7.633, 5.12, 22.618], [2.381, 5.168, 20.662], [7.614, 4.188, 19.007], [5.534, 1.198, 16.625], [2.329, 10.168, 18.587], [7.628, 2.316, 22.674], [4.382, 3.18, 14.845], [7.628, 7.56, 22.676], [1.896, 0.419, 15.526], [5.88, 6.415, 22.248], [4.714, 5.156, 14.836], [4.129, 2.314, 22.676], [0.631, 9.007, 21.158], [9.476, 0.363, 18.468], [7.433, 1.282, 15.808], [2.381, 2.639, 20.86], [9.381, 7.893, 20.866], [7.63, 9.006, 21.156], [9.379, 10.419, 20.676], [5.619, 4.982, 18.55], [5.88, 7.892, 20.865], [2.38, 10.42, 20.673], [9.38, 6.414, 22.248], [9.379, 1.172, 22.257], [2.38, 6.415, 22.248], [7.69, 9.316, 18.945], [9.357, 5.0, 18.412], [0.63, 2.316, 22.672], [6.001, 0.039, 18.438], [5.88, 1.168, 22.254], [5.888, 4.503, 16.57], [3.709, 1.67, 15.796], [7.616, 1.183, 18.061], [0.415, 4.011, 14.869], [0.512, 3.912, 18.96], [1.0, 5.86, 16.73], [0.9, 1.216, 18.682], [9.38, 2.64, 20.862], [4.134, 10.372, 22.63], [4.208, 9.357, 19.027], [4.132, 5.119, 22.618], [6.698, 5.366, 14.394], [8.379, 10.272, 14.885], [0.685, 9.061, 19.026], [0.62, 7.829, 17.164], [9.381, 5.168, 20.66], [5.879, 2.64, 20.861], [7.629, 3.755, 21.143], [2.381, 7.894, 20.866], [4.109, 3.579, 19.048], [10.286, 0.15, 15.294], [2.38, 1.17, 22.255], [6.358, 6.833, 18.156], [0.63, 7.56, 22.677], [0.36, 3.338, 12.916], [9.557, 6.956, 18.239], [2.491, 9.103, 14.394], [7.783, 7.923, 17.089], [5.914, 9.184, 17.012], [9.557, 1.416, 16.616], [0.534, 8.573, 15.23], [8.427, 0.98, 12.263], [4.586, 6.974, 15.69], [2.683, 5.37, 14.685]]}, "structure_after_r2SCAN": {"cell_angstrom": [10.5, 10.5, 28.0], "elements": "O Si Si O Si Si O O O O O O O O Si Si O Si O O Si O Si O O O O O O O O O Si Si Si Si O Si O O O O O O O O O Si Si Si O O Si O Si Si Si O O Si O Si O O O O O O O O Si O O O O Hf O Hf Hf O O Hf O O Hf O O O O O O O O O Hf O O O O Hf Hf O Hf Hf Hf O O Hf O Hf O O Hf Hf Hf O Hf O Hf Hf O Hf O O O O O O O O O O O O Hf O O Hf O O Hf Hf O O Bi O Bi Bi O O O Bi O O", "tags": "0011110101001001111010101000011110000011100111111000010001011110000010012121122121112112222211121212122112222122222112121111111221211112222112121111111111", "positions_angstrom": [[3.792, 8.636, 7.71], [7.759, 6.128, 5.977], [9.045, 0.963, 9.24], [5.148, 9.5, 12.389], [10.349, 8.794, 8.876], [1.879, 9.58, 11.136], [2.529, 9.743, 5.78], [4.093, 5.323, 9.905], [0.84, 8.974, 7.584], [9.669, 7.334, 9.044], [9.82, 1.981, 8.112], [0.315, 0.647, 6.092], [0.672, 9.028, 10.236], [5.934, 2.507, 5.686], [5.158, 8.145, 8.451], [4.983, 0.53, 13.013], [8.106, 3.158, 11.762], [3.126, 1.239, 9.164], [3.828, 0.409, 14.129], [5.305, 6.587, 8.068], [1.256, 4.836, 15.404], [7.894, 6.068, 7.588], [4.95, 5.373, 11.274], [7.062, 10.428, 5.64], [4.541, 1.541, 11.803], [6.581, 5.103, 5.528], [7.075, 1.338, 7.838], [5.059, 8.904, 5.403], [7.426, 7.683, 5.568], [5.179, 8.391, 10.033], [2.914, 8.341, 11.449], [7.361, 0.864, 9.983], [7.491, 4.055, 10.581], [0.003, 4.905, 6.115], [1.467, 10.311, 6.865], [2.9, 5.617, 5.91], [6.392, 8.9, 7.708], [5.436, 4.038, 5.994], [4.237, 4.17, 12.102], [4.744, 6.767, 12.11], [6.395, 3.169, 9.695], [0.161, 3.307, 5.962], [8.515, 2.015, 5.789], [6.529, 5.265, 11.071], [1.376, 10.033, 12.591], [9.798, 1.244, 10.618], [3.033, 2.633, 10.045], [7.036, 4.683, 15.367], [6.167, 1.677, 9.103], [7.073, 1.446, 6.22], [10.377, 5.223, 7.714], [4.625, 1.343, 8.418], [3.629, 8.592, 6.074], [8.678, 4.833, 9.738], [6.535, 8.962, 6.069], [9.963, 1.967, 6.492], [4.356, 5.309, 8.333], [2.174, 2.607, 12.6], [9.2, 5.596, 5.394], [3.444, 2.748, 11.66], [2.826, 10.576, 10.256], [4.522, 8.287, 11.51], [9.205, 9.935, 8.7], [1.372, 5.433, 5.442], [4.016, 4.548, 5.322], [2.956, 5.472, 7.535], [5.168, 4.098, 7.609], [2.117, 0.875, 7.939], [9.963, 1.611, 13.459], [3.246, 7.139, 5.502], [9.157, 5.873, 8.567], [6.27, 1.181, 13.674], [3.787, 7.691, 22.372], [8.14, 5.426, 16.281], [0.29, 10.505, 22.327], [4.152, 7.79, 17.2], [3.632, 6.16, 18.058], [0.289, 3.885, 20.837], [3.79, 9.137, 20.85], [1.916, 3.551, 16.305], [5.542, 5.3, 20.355], [1.902, 3.037, 18.228], [2.198, 8.597, 16.964], [3.07, 1.408, 17.664], [3.789, 3.884, 20.839], [9.427, 9.528, 16.774], [7.545, 3.201, 15.055], [5.541, 10.55, 20.365], [0.288, 5.25, 22.312], [7.287, 10.504, 22.326], [7.291, 5.251, 22.312], [2.039, 5.299, 20.356], [7.292, 4.297, 18.695], [5.291, 1.358, 16.414], [2.025, 10.281, 18.252], [7.287, 2.447, 22.368], [4.063, 3.313, 14.681], [7.287, 7.691, 22.371], [1.7, 0.405, 15.524], [5.538, 6.546, 21.942], [4.424, 5.275, 14.54], [3.787, 2.445, 22.37], [0.289, 9.138, 20.852], [9.213, 0.407, 18.208], [7.236, 1.402, 15.626], [2.04, 2.77, 20.555], [9.039, 8.024, 20.56], [7.289, 9.138, 20.851], [9.038, 10.55, 20.37], [5.291, 5.063, 18.25], [5.538, 8.024, 20.559], [2.038, 10.551, 20.368], [9.038, 6.545, 21.942], [9.037, 1.303, 21.951], [2.039, 6.546, 21.942], [7.357, 9.387, 18.653], [9.038, 5.12, 18.124], [0.289, 2.447, 22.367], [5.682, 0.148, 18.151], [5.538, 1.299, 21.949], [5.608, 4.649, 16.273], [3.459, 1.778, 15.611], [7.361, 1.243, 17.809], [0.101, 4.189, 14.483], [0.176, 4.025, 18.669], [0.607, 5.918, 16.463], [0.607, 1.322, 18.408], [9.038, 2.772, 20.556], [3.793, 10.503, 22.324], [3.888, 9.451, 18.718], [3.79, 5.25, 22.312], [6.416, 5.408, 14.066], [8.198, 10.419, 14.59], [0.333, 9.218, 18.721], [0.276, 7.898, 16.9], [9.04, 5.299, 20.355], [5.537, 2.771, 20.556], [7.288, 3.886, 20.838], [2.039, 8.025, 20.56], [3.784, 3.697, 18.75], [10.096, 0.233, 15.069], [2.039, 1.301, 21.95], [6.014, 6.947, 17.913], [0.289, 7.691, 22.371], [0.188, 3.381, 12.576], [9.218, 7.074, 18.002], [2.306, 9.104, 14.312], [7.447, 8.004, 16.816], [5.595, 9.309, 16.712], [9.34, 1.497, 16.38], [0.286, 8.637, 14.97], [8.257, 0.984, 12.239], [4.344, 7.112, 15.384], [2.388, 5.515, 14.486]]}, "run_times": ["melt and quench of 2 cells with the learned potential PET-MAD, 64 runs (154 atoms): 1,754 to 5,091 s each on 4 vCPUs (AMD EPYC, Intel Xeon).", "r²SCAN relaxation, 128 runs (154 atoms): 95 to 1,143 s each on 16 vCPUs (AMD EPYC, Intel Xeon).", "HSE06 single point, 4 runs (154 atoms): 344 to 1,081 s each on 16 vCPUs (AMD EPYC, Intel Xeon)."]}